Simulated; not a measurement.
{"formula": "SrCuGa4", "space_group": "Cmcm", "property": "Bader charges", "method": {"name": "r²SCAN, with Bader's analysis of the density", "program": "our DFT code", "known_error": "In our tests on over 100 crystals, our DFT code's and VASP's mean charges of an element differed by 0.01 e in the median, and by about 0.3 e at most, in perchlorates, where our DFT code's match a calculation with all the electrons."}, "notes": ["Sites are numbered by element in the order of the structure's list, and are given only where an element's atoms differ by 0.05 e or more.", "A Bader charge is not an oxidation state: in a salt it's usually smaller, and in an alloy it also counts how the atoms share the space.", "Our own script averages the atoms' charges, and gives any maximum of the density on a bond between two like atoms of a non-metal or metalloid to those atoms.", "Electrons between the atoms, as in an electride, count as an atom's unless the density has a maximum there."], "values": {"mean_charges_e": {"Sr": 1.3, "Cu": -0.5, "Ga": -0.2}, "charges_of_unlike_sites_e": {"Ga1": -0.33, "Ga2": -0.16, "Ga3": -0.15}, "mean_basin_volumes_Å3": {"Sr": 17.8, "Cu": 15.8, "Ga": 20.2}}, "structure": {"cell": {"a": 4.228, "b": 15.878, "c": 6.803}, "sites": [["Sr", "4c", 0, 0.3807, 0.25], ["Cu", "4c", 0, 0.7245, 0.25], ["Ga", "4a", 0, 0, 0], ["Ga", "4c", 0, 0.5722, 0.25], ["Ga", "8f", 0, 0.1854, 0.0572]], "relaxed_in": "r²SCAN", "starting_structure": "a calculated one from the Alexandria database"}, "ground_state": {"method": "r²SCAN", "program": "our DFT code", "energy_above_hull_meV_per_atom": 107, "magnetic_order": "none"}, "run_times": {"this_property": ["Our DFT code, r²SCAN single point with Bader charges (12 atoms, 384 k-points): 33 s on 4 vCPUs (AMD EPYC)."]}}